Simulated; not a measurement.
{"formula": "RbCeSe2", "space_group": "R-3m", "property": "a calculation that gave no result", "of": {"calculation": "the phonons' Boltzmann equation", "settings": {"functional": "r2SCAN", "temperature": 300, "grain": 100}}, "method": {"name": "the phonons' Boltzmann equation, for the crystal as relaxed in r²SCAN+rVV10", "program": "dft"}, "notes": ["The remaining notes are on the crystal's structure and ground state.", "r²SCAN leaves the 4f electron of trivalent Ce at the Fermi level, which can make an insulator a metal. A partly filled 4f shell has several states in r²SCAN, and a calculation can end in one that is up to 0.1 eV per atom above the lowest.", "r²SCAN+rVV10 can choose the wrong magnetic order, or give one to a crystal that really has none."], "caution": "The crystal's structure or ground state is in some doubt; see the notes after the results.", "structure": {"cell": {"a": 4.394, "c": 23.62}, "sites": [["Rb", "3a", 0, 0, 0], ["Ce", "3b", 0, 0, 0.5], ["Se", "6c", 0, 0, 0.2343]], "relaxed_in": "r²SCAN+rVV10", "starting_structure": "a measured one from the Crystallography Open Database"}, "ground_state": {"method": "r²SCAN+rVV10", "program": "dft", "energy_above_hull_meV_per_atom": 0, "magnetic_order": "antiferromagnetic", "kind_of_order_is_decided_in_this_method": false}, "notes_on_the_results": {"notes": ["The conductivity isn't settled, since in 2 of the first 2 pairs of displaced supercells the electrons settled with other magnetic moments than the crystal's at rest.", "The remaining notes are on the crystal's structure and ground state.", "The magnetic order is undecided, since the lowest states are too close to rank with confidence.", "Beside the open 4f shell of trivalent Ce, the gap in r²SCAN+rVV10 usually opens at the 4f levels, and one of this size was typically a third of HSE06's in our tests."]}, "run_times": {"this_calculation": ["Drawing of randomly displaced supercells: 1 s on 4 vCPUs (AMD EPYC).", "r²SCAN+rVV10 single point, with its SCF unconverged, 2 runs (40 atoms, 2×2×2 k-mesh, spin-polarised): 13 to 14 min each on 16 vCPUs (AMD EPYC).", "r²SCAN+rVV10 single point, 2 runs (40 atoms, 2×2×2 k-mesh, spin-polarised): 31 to 69 min each on 32 vCPUs (AMD EPYC).", "r²SCAN+rVV10 single point, 2 runs (24 atoms, 2×2×2 k-mesh, spin-polarised): 16 to 22 min each on 16 vCPUs (AMD EPYC).", "Together these used 71 vCPU-hours."]}}